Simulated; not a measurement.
{"formula": "CuGaSe2", "space_group": "I-42d", "property": "the elastic constants, and the bulk, shear and Young's moduli, in a hybrid", "method": {"name": "small strains in a hybrid, starting from the crystal as relaxed in r²SCANh", "program": "dft", "run_in": "r²SCANh", "as_run": ["The DFT code strained the relaxed crystal in r²SCANh. Its stresses are corrected for a coarse k-mesh by runs of r²SCAN."], "in_general": "The crystal is strained slightly along each independent direction, in the hybrid that relaxed it and its own magnetic order. Each cell's atoms are relaxed on a coarse k-mesh, and r²SCAN's change of stress on a fine one corrects for that, except in a magnetic or correlated insulator, or where a strain nearly closes r²SCAN's gap. The moduli are Hill's means at 0 K. The DFT code relaxes the crystal and each strained cell's atoms, and gives the stresses. Our own scripts combine them and fit the constants."}, "notes": ["The DFT code strained the relaxed crystal in r²SCANh. Its stresses are corrected for a coarse k-mesh by runs of r²SCAN."], "values": {"bulk_modulus_in_GPa": 71, "shear_modulus_in_GPa": 33, "Young's_modulus_in_GPa": 85}, "structure": {"cell": {"a": 5.608, "c": 11.066}, "sites": [["Cu", "4a", 0, 0, 0], ["Ga", "4b", 0, 0, 0.5], ["Se", "8d", 0.2491, 0.25, 0.125]], "relaxed_in": "r²SCANh", "starting_structure": "a measured one from the Crystallography Open Database"}, "notes_on_the_results": {"notes": ["Elastic constants in GPa (atoms relaxed under strains of about 1%, x along a and y in the plane of a and b): C₁₁ = 97.6, C₁₂ = 56.1, C₁₃ = 57.6, C₃₃ = 98.7, C₄₄ = 44.9, C₆₆ = 44.9.", "A polycrystal, by Hill's mean: bulk modulus 70.7 GPa, shear modulus 32.7 GPa, Young's modulus 85.1 GPa, Poisson's ratio 0.30.", "Held at the hybrid's lattice and not its own, and with its atoms relaxed, r²SCAN gives a bulk modulus of 70.7 GPa and a shear modulus of 32.3 GPa."]}, "run_times": {"this_calculation": ["r²SCAN relaxation in a fixed cell for the elastic constants (8 atoms, 288 k-points, 3 steps): 42 s on 4 vCPUs (AMD EPYC).", "r²SCAN relaxation in a fixed cell for the elastic constants, 4 runs (8 atoms, 288 k-points, 5 steps): 32 to 84 s each on 16 vCPUs, summing to 3.2 min.", "r²SCANh relaxation in a fixed cell for the elastic constants, 4 runs (8 atoms, 75 k-points): from 93 s (2 steps) to 3.5 min (3 steps) on 16 vCPUs (AMD EPYC), summing to 10 min.", "r²SCAN single point for the elastic constants, 8 runs (8 atoms): from 7 s (75 k-points) to 25 s (288 k-points) on 4 vCPUs (AMD EPYC), summing to 2.0 min.", "Together these used 3.7 vCPU-hours."]}}